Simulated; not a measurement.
{"formula": "RaB2O4", "space_group": "Pbcn", "property": "electric field gradients and quadrupole couplings", "method": {"name": "r²SCAN", "program": "dft", "known_error": "In our tests on 74 crystals, 83 quadrupole couplings of various elements lay typically 10% from the measured ones, and within 25% four times in five, though small ones can be far off."}, "notes": ["The gradients are for atoms at rest. Vzz is the tensor's principal value of largest size. A coupling is the size of eQVzz/h, for the isotope's tabulated quadrupole moment Q (Stone, IAEA, INDC(NDS)-0833, 2021). A site's number counts its element's sites in the structure's order.", "We haven't compared a gradient at Ra with measurement, so the known error doesn't cover it.", "The values leave out spin–orbit coupling.", "The remaining notes are on the crystal's structure and ground state.", "Nearly all the compounds of Ra from which the hull is built are copies of like elements' compounds, so a missing competing phase is likelier than usual.", "The gap in r²SCAN is typically 20 to 30% too narrow, by our tests."], "caution": "Some of these results are doubtful; see the notes after them.", "values": {"sites": {"Ra": {"Vzz_1e21_V_per_m2": -12.7, "asymmetry": 0.96}, "B": {"Vzz_1e21_V_per_m2": 2.5, "asymmetry": 0.54, "Vzz_axis": "at 90° to its shortest bond (to O)", "isotope": "11B", "quadrupole_coupling_size_MHz": 2.46, "highest_NQR_line_MHz": 1.29}, "O1": {"Vzz_1e21_V_per_m2": -7.1, "asymmetry": 0.24, "isotope": "17O", "quadrupole_coupling_size_MHz": 4.39, "highest_NQR_line_MHz": 1.3}, "O2": {"Vzz_1e21_V_per_m2": 9.4, "asymmetry": 0.64, "isotope": "17O", "quadrupole_coupling_size_MHz": 5.82, "highest_NQR_line_MHz": 1.63}}}, "structure": {"cell": {"a": 12.722, "b": 4.445, "c": 7.471}, "sites": [["Ra", "4c", 0, 0.2602, 0.25], ["B", "8d", 0.1973, 0.1716, 0.6122], ["O", "8d", 0.0987, 0.2588, 0.5857], ["O", "8d", 0.2156, 0.1411, 0.1299]], "relaxed_in": "r²SCAN", "starting_structure": "a guess, made by putting other elements into another crystal's structure, with its cell estimated from like compounds, by learned potentials and a fit to DFT's volumes"}, "ground_state": {"method": "r²SCAN", "program": "dft", "energy_above_hull_meV_per_atom": 23, "magnetic_order": "none"}, "notes_on_the_results": {"notes": ["By Löwdin's projections, B's p orbital along the axis of Vzz holds 0.52 electrons, and the two across it 0.62 each on average. These counts move charge from anions to cations, so they compare only between sites with like neighbours, and to about 0.03 electron. In our tests an imbalance of under 0.2 electron followed the gradient poorly.", "Where the asymmetry is near 1, Vzz's sign and axis say little.", "The remaining notes are on the crystal's structure and ground state.", "The crystal lies 23 meV per atom above another structure of this formula, one built by analogy with a form of BaB₂O₄, in space group R-3c."]}, "run_times": {"this_property": ["r²SCAN single point with electric field gradients (28 atoms, 135 k-points): 17 s on 16 vCPUs (Intel Xeon).", "r²SCAN single point (28 atoms, 135 k-points): 47 s on 16 vCPUs (Intel Xeon).", "Together these used 17 vCPU-minutes."]}}